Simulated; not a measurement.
{"formula": "Ba2ScPd4Sn3", "space_group": "P-4m2", "property": "Bader charges", "method": {"name": "r²SCAN, with Bader's analysis of the density", "program": "our DFT code", "known_error": "In our tests on over 100 crystals, our DFT code's and VASP's mean charges of an element differed by 0.01 e in the median, and by about 0.3 e at most, in perchlorates, where our DFT code's match a calculation with all the electrons."}, "notes": ["Sites are numbered by element in the order of the structure's list, and are given only where an element's atoms differ by 0.05 e or more.", "A Bader charge is not an oxidation state: in a salt it's usually smaller, and in an alloy it also counts how the atoms share the space.", "Our own script averages the atoms' charges, and gives any maximum of the density on a bond between two like atoms of a non-metal or metalloid to those atoms.", "Electrons between the atoms, as in an electride, count as an atom's unless the density has a maximum there.", "The values leave out spin–orbit coupling."], "structure": {"cell": {"a": 4.661, "c": 11.213}, "sites": [["Ba", "2g", 0, 0.5, 0.2592], ["Sc", "1a", 0, 0, 0], ["Pd", "1c", 0.5, 0.5, 0.5], ["Pd", "1d", 0, 0, 0.5], ["Pd", "2g", 0, 0.5, 0.8661], ["Sn", "1b", 0.5, 0.5, 0], ["Sn", "2g", 0, 0.5, 0.6197]], "relaxed_in": "r²SCAN", "starting_structure": "a calculated one from the Alexandria database"}, "values": {"mean_charges_e": {"Ba": 1.24, "Sc": 1.48, "Pd": -0.99, "Sn": 0.0}, "charges_of_unlike_sites_e": {"Pd1": -0.71, "Pd2": -0.72, "Pd3": -1.26, "Sn1": -0.29, "Sn2": 0.14}, "mean_basin_volumes_Å3": {"Ba": 26.4, "Sc": 13.8, "Pd": 25.4, "Sn": 25.1}}, "ground_state": {"method": "r²SCAN", "program": "our DFT code", "energy_above_hull_meV_per_atom": 84, "magnetic_order": "none"}, "run_times": {"this_property": ["Our DFT code, r²SCAN single point with Bader charges (10 atoms, 384 k-points): 42 s on 4 vCPUs (AMD EPYC)."]}}